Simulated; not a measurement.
{"formula": "FeNbMo2Se8", "space_group": "Pmm2", "property": "electric field gradients and quadrupole couplings", "method": {"name": "r²SCAN+rVV10", "program": "dft", "known_error": "In our tests on 74 crystals, none a known magnet or with a U, 83 quadrupole couplings lay typically 10% from the measured ones, but small ones can be far off, and in four salts with nearly degenerate d orbitals Fe's Mössbauer splittings were mostly 1.6 to 3 times too large."}, "notes": ["The gradients are for atoms at rest. Vzz is the tensor's principal value of largest size. A coupling is the size of eQVzz/h, for the isotope's tabulated quadrupole moment Q (Stone, IAEA, INDC(NDS)-0833, 2021). A site's number counts its element's sites in the structure's order.", "The gradients are those of the magnetic state, whose order, uneven filling of the orbitals or slight distortion can give a site a gradient or an asymmetry that the structure's symmetry forbids. Where it makes a site's atoms differ, the largest is given. An NQR line leaves out the hyperfine field of that order, which would split it.", "The remaining notes are on the crystal's structure and ground state.", "Without a U, r²SCAN+rVV10 can turn an insulating sulfide or selenide with moments into a metal, as r²SCAN did GaV₄S₈ in our tests, though most such metals had no gap in HSE06 either.", "r²SCAN+rVV10 can give a metal moments that are too large, or that the real one lacks, and can choose the wrong order."], "caution": "The crystal's structure or ground state is in some doubt; see the notes after the results.", "values": {"sites": {"Fe": {"Vzz_1e21_V_per_m2": -2.02, "asymmetry": 0.67}, "Nb": {"Vzz_1e21_V_per_m2": -9.29, "asymmetry": 0.41, "Vzz_axis": "along b", "isotope": "93Nb", "quadrupole_coupling_size_MHz": 71.9, "highest_NQR_line_MHz": 11.8}, "Mo1": {"Vzz_1e21_V_per_m2": -7.26, "asymmetry": 0.16, "isotope": "95Mo", "quadrupole_coupling_size_MHz": 3.86, "highest_NQR_line_MHz": 1.15}, "Mo2": {"Vzz_1e21_V_per_m2": -7.57, "asymmetry": 0.14, "isotope": "95Mo", "quadrupole_coupling_size_MHz": 4.03, "highest_NQR_line_MHz": 1.2}, "Se1": {"Vzz_1e21_V_per_m2": 18.0, "asymmetry": 0.3}, "Se2": {"Vzz_1e21_V_per_m2": -10.6, "asymmetry": 0.01}, "Se3": {"Vzz_1e21_V_per_m2": -19.5, "asymmetry": 0.31}, "Se4": {"Vzz_1e21_V_per_m2": -10.3, "asymmetry": 0.02}}}, "structure": {"cell": {"a": 3.352, "b": 12.948, "c": 5.73}, "sites": [["Fe", "1a", 0, 0, 0], ["Nb", "1c", 0.5, 0, 0.4944], ["Mo", "1b", 0, 0.5, 0.3216], ["Mo", "1d", 0.5, 0.5, 0.8217], ["Se", "2g", 0, 0.128, 0.3184], ["Se", "2g", 0, 0.3727, 0.9872], ["Se", "2h", 0.5, 0.1192, 0.8472], ["Se", "2h", 0.5, 0.3725, 0.4879]], "relaxed_in": "r²SCAN+rVV10", "starting_structure": "a calculated one, made by putting other elements into a structure from the Materials Project or the Crystallography Open Database and relaxing it with the learned potential PET-OMat"}, "ground_state": {"method": "r²SCAN+rVV10", "program": "dft", "energy_above_hull_meV_per_atom": 46, "magnetic_order": "ferromagnetic", "kind_of_order_is_decided_in_this_method": false}, "notes_on_the_results": {"notes": ["By Löwdin's projections, Nb's d orbitals hold 4.16 electrons, and dxy + dx²−y² − (dxz + dyz)/2 − dz² is −0.02, with z along the axis of Vzz. These counts move charge from anions to cations, so they compare only between sites with like neighbours, and to about 0.03 electron. A positive imbalance makes Vzz more positive, but uneven p orbitals, which aren't counted, often outweigh it.", "At Fe, Mo1, Mo2, Se1, Se2, Se3 and Se4, a coarser mesh of k-points may change the gradient by up to a quarter, or by 0.04 × 10²¹ V/m² where it is small.", "The remaining notes are on the crystal's structure and ground state.", "The magnetic order is undecided, since the lowest states are too close to rank with confidence."]}, "run_times": {"this_property": ["r²SCAN+rVV10 single point with electric field gradients, 2 runs (12 atoms, spin-polarised): 1.9 min (360 k-points) and 3.8 min (792 k-points) on 16 vCPUs (AMD EPYC).", "r²SCAN+rVV10 single point (12 atoms, 384 k-points, spin-polarised): 3.1 min on 16 vCPUs (AMD EPYC).", "Together these used 2.3 vCPU-hours."]}}